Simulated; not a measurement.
{"conductor": "RuAl (CsCl type)", "boundary": "Σ53 (6-41)[11-2] symmetric tilt boundary", "disorientation_deg": 27.5, "series": ["The resistance of grain boundaries in RuAl (CsCl type): symmetric tilt about [11-2]", "The resistance of the Σ53 (6-41)[11-2] symmetric tilt boundary in cubic conductors"], "method": "Landauer transmission at zero bias between two semi-infinite perfect crystals, from plane-wave PAW DFT in our DFT code, in r²SCAN, PBEsol and LAK (the meta-GGA of Lebeda, Aschebrock and Kümmel), all on one structure. The junction's potential comes from a slab of 234 atoms, with about 15 Å or more of each crystal, k-points that span 57 Å or more, Fermi–Dirac occupations at 300 K and no search for lower electronic states. Each crystal's potential comes from a bulk run of its own. The plane waves fade out smoothly around 450 eV in r²SCAN, 360 eV in PBEsol and 570 eV in LAK. The conductance per area, G, is averaged over the electrons' energies at 300 K, with the atoms at rest, and is summed over 307 inequivalent k-points in r²SCAN, which the program refined. With G₁ and G₂ the perfect crystals' ballistic conductances, the specific resistance is 1/G − (1/G₁ + 1/G₂)/2, a formula that takes the arriving electrons' directions to be randomised. 1 fΩ m² is 10⁻¹⁵ Ω m². In r²SCAN, PBEsol and LAK we left out the program's second self-consistent run, at 300 K and on refined k-points.", "structure_found_by": "The clean boundary is flat, ordered and at 0 K. 379 trials on interatomic potentials, ranked by the learned potential PET-MAD, proposed its forms, at the crystal's own composition. r²SCAN relaxed the best in a periodic bicrystal, whose boundaries are about 12 Å apart, and this is the lowest that ended soundly, or the simplest that ties with it. It was then set between two perfect crystals at r²SCAN's lattice, which were held at the offset of that bicrystal's grains, and r²SCAN relaxed the 18 Å between them again, in a slab with about 7 Å or more of each.", "tests": "On 15 ordered grain boundaries in 11 conductors, 25 Å of each crystal in the slab changed the resistance by at most 0.5%. Relaxing a region about 10 Å thicker around each of those boundaries changed its resistance by at most 2%. As a second code, SIESTA with TBtrans repeated 200 of our smaller ordered boundaries in PBEsol, on the same structures and by the same formula. Of those, 95 had a guest, and 183 were drawn at random. It gave no result on 2 more. Our DFT code's whole resistance differed from SIESTA's by a median 1.3%, and by at most 20%.", "lab_check": "We found no usable measurement of the resistance of a boundary or fault in such a compound. On elemental metals' clean boundaries this method missed its lab check, as in earlier studies, since real polycrystals resisted up to several times as much.", "results": {"r²SCAN": {"specific_resistance_fOhm_m2": 1.18, "conductance_per_fOhm_m2": 0.5217, "perfect_crystal's_ballistic_conductance_per_fOhm_m2": 1.36, "percent_of_channels_reflected": 61.6, "program's_estimate_of_the_k_sum's_error_in_the_conductance_percent": 0.7}, "PBEsol": {"specific_resistance_fOhm_m2": 1.1, "conductance_per_fOhm_m2": 0.5457, "perfect_crystal's_ballistic_conductance_per_fOhm_m2": 1.36, "percent_of_channels_reflected": 59.9, "program's_estimate_of_the_k_sum's_error_in_the_conductance_percent": 0.7}, "LAK": {"specific_resistance_fOhm_m2": 1.28, "conductance_per_fOhm_m2": 0.4949, "perfect_crystal's_ballistic_conductance_per_fOhm_m2": 1.35, "percent_of_channels_reflected": 63.5, "program's_estimate_of_the_k_sum's_error_in_the_conductance_percent": 0.6}}, "range_across_methods_as_percent_of_their_mean": 15.5, "resistivity_that_one_such_boundary_across_a_line_every_10_nm_would_add_uOhm_cm": {"r²SCAN": 11.8, "PBEsol": 11.0, "LAK": 12.8}, "copper_calculated_likewise": {"boundary": "Σ5 (210)[001] symmetric tilt boundary", "specific_resistance_fOhm_m2": {"r²SCAN": 0.142, "PBEsol": 0.14, "LAK": 0.146}, "this_boundary's_over_that": {"r²SCAN": 8.3, "PBEsol": 7.9, "LAK": 8.8}}, "the_boundary": {"about": "In r²SCAN, for the clean boundary in the periodic bicrystal. A bond joins unlike atoms within 3.23 Å. An atom is disturbed if its neighbours lie, as a root mean square, over a tenth of the shortest bond from their places in either grain.", "lattice_constants_A": [2.983, 2.983, 2.983], "energy_J_m2": 1.757, "excess_volume_A3_per_A2": 0.35, "repeat's_area_A2": 64.8, "the_boundary's_plane_is": "no mirror or glide plane", "disturbed_atoms_per_nm2": 38.6, "net_bonds_missing_per_nm2": 12.3, "shortest_distances_A": {"bicrystal": {"Al–Al": 2.65, "Al–Ru": 2.35, "Ru–Ru": 2.33}, "bulk": {"Al–Al": 2.98, "Al–Ru": 2.58, "Ru–Ru": 2.98}}}, "its_electrons": {"method": "r²SCAN", "percent_reflected_at_0.15_eV_below_the_Fermi_level_at_it_and_0.15_eV_above": [60, 62, 63], "least_and_most_Bader_charge_e": {"between_the_crystals": {"Al": [1.81, 2.13], "Ru": [-2.62, -1.15]}, "in_the_lower_crystal": {"Al": 2.12, "Ru": -2.12}}}, "structure": {"repeat_in_the_plane_A": [[7.3069, 0.0, 0.0], [-1.2178, 8.8658, 0.0]], "lower_crystal": {"fills_the_heights_below_A": 3.044, "vectors_A": [[7.3069, 0.0, 0.0], [-1.2178, 8.8658, 0.0], [-2.4356, 1.6728, 0.4098]], "atoms_A": [["Ru", 4.88, 4.747, 5.4], ["Al", 4.88, 7.256, 6.015]]}, "atoms_between_A": [["Al", 6.098, 4.411, 3.15], ["Ru", 1.222, 5.247, 3.347], ["Al", 3.657, 6.084, 3.563], ["Ru", 6.095, 6.923, 3.759], ["Al", 1.226, 7.756, 3.971], ["Ru", 3.664, 8.593, 4.163], ["Al", 0.016, 0.569, 4.385], ["Ru", 2.455, 1.403, 4.579], ["Al", 4.899, 2.236, 4.774], ["Ru", 0.008, 3.084, 4.999], ["Al", 2.436, 3.92, 5.197], ["Ru", 4.877, 4.754, 5.404], ["Al", 0.004, 5.589, 5.613], ["Ru", 2.442, 6.423, 5.82], ["Al", 4.878, 7.27, 6.002], ["Ru", 0.024, 8.087, 6.229], ["Al", 3.685, 0.054, 6.424], ["Ru", 6.111, 0.905, 6.642], ["Al", 1.231, 1.734, 6.818], ["Ru", 3.692, 2.574, 6.999], ["Al", 6.075, 3.426, 7.271], ["Ru", 1.203, 4.255, 7.454], ["Al", 3.622, 5.081, 7.672], ["Ru", 6.053, 5.942, 7.87], ["Al", 1.242, 6.702, 8.108], ["Ru", 3.691, 7.561, 8.281], ["Al", 6.127, 8.418, 8.479], ["Ru", 2.452, 0.353, 8.648], ["Al", 4.869, 1.222, 8.882], ["Al", 2.453, 2.823, 9.097], ["Ru", -0.001, 2.098, 9.094], ["Ru", 4.765, 3.759, 9.55], ["Al", -0.181, 4.629, 9.646], ["Ru", 2.403, 5.249, 10.154], ["Al", 4.885, 6.198, 10.246], ["Ru", 0.055, 7.048, 10.386], ["Al", 2.501, 7.892, 10.423], ["Ru", 4.944, 8.742, 10.714], ["Al", 1.232, 0.799, 10.826], ["Ru", 3.545, 1.76, 11.142], ["Al", 6.074, 2.452, 11.189], ["Ru", 1.312, 3.49, 11.285], ["Ru", 3.627, 6.582, 12.516], ["Ru", 1.182, 8.253, 12.526], ["Ru", 6.132, 4.664, 12.544], ["Al", 6.059, 7.305, 12.547], ["Al", 4.735, 0.22, 12.553], ["Al", 1.21, 5.689, 12.742], ["Al", 3.699, 4.044, 12.902], ["Ru", 1.364, 3.005, 13.568], ["Al", 6.066, 2.306, 13.872], ["Ru", 3.453, 1.624, 14.028], ["Al", 1.148, 0.561, 14.321], ["Ru", 4.879, 8.621, 14.414], ["Al", 2.444, 7.749, 14.648], ["Ru", -0.011, 6.91, 14.712], ["Al", 4.85, 6.071, 14.801], ["Ru", 2.429, 5.221, 15.026], ["Al", -0.023, 4.436, 15.269], ["Ru", 4.827, 3.639, 15.504], ["Al", 2.408, 2.813, 15.963], ["Ru", -0.022, 1.968, 16.019], ["Al", 4.852, 1.121, 16.224], ["Ru", 2.444, 0.258, 16.447], ["Al", 6.109, 8.29, 16.638], ["Ru", 3.678, 7.445, 16.797], ["Al", 1.239, 6.601, 16.968], ["Ru", 6.079, 5.775, 17.147], ["Al", 3.628, 4.965, 17.387], ["Ru", 1.178, 4.153, 17.639], ["Al", 6.062, 3.298, 17.819], ["Ru", 3.666, 2.46, 18.07], ["Al", 1.216, 1.617, 18.265], ["Ru", 6.092, 0.778, 18.454], ["Al", 2.453, 8.798, 18.659], ["Ru", 0.012, 7.958, 18.86], ["Al", 4.882, 7.124, 19.049], ["Ru", 2.433, 6.295, 19.26], ["Al", -0.026, 5.469, 19.467], ["Ru", 4.855, 4.626, 19.673], ["Al", 2.421, 3.789, 19.883], ["Ru", -0.012, 2.956, 20.088], ["Al", 4.871, 2.111, 20.304], ["Ru", 2.432, 1.271, 20.501], ["Al", -0.003, 0.436, 20.696], ["Ru", 3.65, 8.461, 20.909], ["Al", 1.211, 7.628, 21.114], ["Ru", 6.075, 6.794, 21.323]], "upper_crystal": {"fills_the_heights_above_A": 21.42, "vectors_A": [[-7.3069, 0.0, 0.0], [1.2178, -8.8658, 0.0], [2.4356, -1.6728, 0.4098]], "atoms_A": [["Ru", 1.209, 4.119, 17.63], ["Al", 1.209, 1.61, 18.245]]}}, "run_times": ["r²SCAN relaxation between two leads, in our DFT code (156 atoms): 546 s on 32 vCPUs (Intel Xeon).", "r²SCAN transmission in our DFT code (234 atoms): 14,390 s on 32 vCPUs (AMD EPYC 9755).", "PBEsol transmission in our DFT code (234 atoms): 3,409 s on 32 vCPUs (AMD EPYC).", "LAK transmission in our DFT code, in which at least one calculation stopped for want of memory (234 atoms): 504 s on 32 vCPUs (AMD EPYC).", "LAK transmission in our DFT code (234 atoms): 393 s on one H100."]}